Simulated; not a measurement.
{"formula": "C14H10MnN6Ni", "space_group": "C2/m", "property": "band gap and magnetic moments under pressure", "method": {"name": "r²SCAN+rVV10, from cells of slightly less and more volume with the shape and atoms relaxed, at 0 K", "program": "dft", "known_error": "In our tests of r²SCAN on nine mostly stiff crystals without moments, the gap's dE/d ln V was on average 1.0 eV from the measured one and its dE/dP 7 meV per GPa, though a soft crystal's error per GPa can be many times that, and those tests say nothing of a magnet's slopes."}, "notes": ["Its molecules, chains or layers are only weakly bound to one another, so the modulus, and any slope per GPa, is rough.", "The remaining notes are on the crystal's structure and ground state.", "Without a U, the gap in r²SCAN+rVV10 of a compound with moments on an open d shell can be several times too narrow.", "r²SCAN+rVV10 can choose the wrong magnetic order, or give one to a crystal that really has none."], "caution": "Some of these results are doubtful; see the notes after them.", "structure": {"cell": {"a": 15.488, "b": 7.238, "c": 6.935, "beta": 107.54}, "sites": [["Mn", "2a", 0, 0, 0], ["Ni", "2d", 0, 0.5, 0.5], ["C", "4i", 0.1553, 0, 0.7805], ["C", "4i", 0.2077, 0, 0.1279], ["C", "4i", 0.2427, 0, 0.7666], ["C", "4i", 0.2969, 0, 0.127], ["C", "4i", 0.3153, 0, 0.9433], ["C", "8j", 0.0277, 0.322, 0.341], ["N", "4i", 0.1379, 0, 0.9584], ["N", "8j", 0.0424, 0.21, 0.235], ["H", "4i", 0.097, 0, 0.6461], ["H", "4i", 0.1902, 0, 0.2679], ["H", "4i", 0.2539, 0, 0.6197], ["H", "4i", 0.3512, 0, 0.2694], ["H", "4i", 0.3844, 0, 0.9376]], "relaxed_in": "r²SCAN+rVV10", "starting_structure": "a measured one from the Crystallography Open Database"}, "values": {"gap_slope_with_pressure_meV_per_GPa": -76.3, "gap_slope_with_log_volume_eV": 0.94, "least_direct_gap_slope_with_log_volume_eV": 1.03, "log_moment_slope_with_log_volume": -0.08, "hydrostatic_bulk_modulus_GPa": 12.4}, "ground_state": {"method": "r²SCAN+rVV10", "program": "dft", "energy_above_hull_meV_per_atom": 228, "band_gap_eV": 1.87, "magnetic_order": "antiferromagnetic"}, "notes_on_the_results": {"notes": ["With 2% less and more volume (steps of 0.02 in ln V), and the shape and atoms relaxed, in the same magnetic order, the pressure changes by +0.27 and −0.22 GPa, which is a bulk modulus of 12.4 GPa. Each 1% of volume changes a by 0.21%, b by 0.30% and c by 0.24%, and the angles too.", "The r²SCAN+rVV10 gap changes by −20 meV when squeezed and by +17 meV when stretched, so dE/d ln V is 0.94 eV and dE/dP is −76.3 meV per GPa.", "The least direct gap changes by −20 meV when squeezed and by +21 meV when stretched, so its dE/d ln V is 1.03 eV and its dE/dP is −83.1 meV per GPa.", "The integral of the spin density's size, which is 0.16 μB per atom, changes by +0.15% when squeezed and by −0.15% when stretched, so d ln m/d ln V is −0.08.", "Its elastic constants didn't settle whether the structure is mechanically stable, and these results are for it with its symmetry kept.", "A slope of under 1 eV in the volume is within the method's error, so even its sign is unsure.", "The remaining notes are on the crystal's structure and ground state.", "Its volume ends 7% smaller than in the measured structure from which it began. The calculation leaves out thermal and zero-point expansion."]}, "run_times": {"this_property": ["r²SCAN+rVV10 relaxation in a fixed cell, 9 runs (64 atoms, 60 k-points, spin-polarised): from 69 s (2 steps) to 3.3 min (7 steps) on 16 vCPUs (AMD EPYC), summing to 18 min.", "r²SCAN+rVV10 single point with band energies, 3 runs (64 atoms, 60 k-points, bands at 27 k-points, spin-polarised): 53 to 67 s each on 16 vCPUs (AMD EPYC), summing to 2.9 min.", "Together these used 5.6 vCPU-hours."]}}